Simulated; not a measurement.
{"property": "core-level binding energies and their shifts (XPS)", "surface": "bare Cu(111)", "species": "Br (bromine atom), adsorbed whole. It is bonded to 3 Cu of the surface, in a hollow with no atom of the next layer beneath it.", "structure_from": "r²SCAN+rVV10 in our DFT code relaxed it, after a search with a learned potential. It's the lowest structure found in which the adsorbate stays whole, and its reactions, which may lead lower, weren't searched for. In that functional it lies at -3.32 eV from the clean slab and the free adsorbate.", "series": ["Core levels after adsorption of single atoms on bare Cu(111), changing the element", "Core levels after adsorption of Br on the close-packed faces of bare metals, changing the metal", "Core levels after adsorption of Br on the metals, nitrides and oxides that meet in selective deposition, changing the surface"], "slab": "The slab was cut from the bulk crystal, with 4 atomic layers. The lowest 2 are held at the bulk's places. Here its cell has 64 Cu and Br in all, on 0.88 nm², which makes 1.14 of the added species per nm².", "definition": "A binding energy is the energy that takes one electron out of that atom's core shell, with the other electrons relaxed and the nuclei held, as in the main line of an X-ray photoelectron spectrum (XPS). It counts from the Fermi level. For a shift from a gas, the clean face's work function is added. A shift is this line less the other, so that a positive one is a higher binding energy. Its initial-state part is the change in the depth of the shell's Kohn–Sham level without a hole, and its final-state part is the rest, which is negative where the hole is better screened. Satellites, multiplets and vibrations are left out.", "method": "Plane-wave PAW DFT in VASP 6.6.1, in r²SCAN, RPBE and PBEsol, all on that one structure, with a cutoff of 450 eV, real-space projectors, Gaussian smearing of 0.15 eV, a shifted 4×4 mesh, and the Coulomb kernel cut off across the vacuum. The PAW files are Cu and Br_GW. Each energy is the difference of two self-consistent total energies, with and without the hole (ΔSCF). The hole is spherical and has no spin, and the rest of the core is frozen. The runs have no spin. The electron goes to the Fermi level. Our own classical correction, for a charge and its mirror image with the calculated dipole, takes out the repulsion of the hole's periodic images. Charges are Bader's, from critic2, and count the hole's own. They're only a rough guide to a shift, since a hole makes its atom's basin swell, and the border between two atoms of one element moves easily. So a species' gain of Bader electrons overstates what the hole draws from the slab, most of all where its atom is bonded to the surface. A bond here is a distance within about 0.4 Å of the sum of two covalent radii.", "scale": "The calculation gives only differences, so each functional is made to match one measured line of each element, which no shift depends on: Br 3d5/2 at 77.36 eV in HBr gas (as given by Beach, 1985); Cu 2p3/2 at 932.7 eV from the Fermi level in copper (as given by the X-Ray Data Booklet).", "known_errors": "Our lab check was on faces of metals, clean and with atoms or small molecules. r²SCAN missed 19 measured shifts of the substrate's own top atoms by 0.07 eV on average, or 20% of their mean size (RPBE by 0.06 eV and PBEsol by 0.06 eV), and by 0.1 at most, and had the right sign in 15 of the 15 of 0.2 eV or more. It missed 34 binding energies by 0.20 eV on average, or 0.05% (RPBE by 0.26 eV and PBEsol by 0.27 eV), and by 0.7 at most. In a change of those from one species or surface to another it missed by 0.29 eV, or 23% of the changes' mean size. That met our own marks. On the molecules by which we chose the PAW files, r²SCAN's shifts differed on average from those of all-electron PySCF, whose whole core relaxes, by 0.08 eV for Br (3%; 4 molecules; 0.01 eV in the final-state part alone) and 0.09 eV for Cu (16%; 3 molecules; 0.10 eV in the final-state part alone). In tests on Al, Cu or Ru, a line moved by 0.02 eV on average and 0.07 at most with the holes twice as far apart, at the same coverage (6 holes, in PBEsol); by 0.01 eV on average and 0.02 at most with a finer k-mesh (6 holes, in PBEsol); by 0.04 eV on average and 0.14 at most with a cutoff of 600 eV and exact projectors (6 holes, in r²SCAN). At the top of a tall species the holes' distance moved one by 0.11 eV. No thicker slab of a metal was tested. No shift of a surface species from a free molecule was checked against measurements, and such a one also has the error of the face's vacuum level. The lines are for this coverage, and include the field of the species in the other cells. In three PBEsol tests outside metals, a quarter of the coverage moved a line by 0.14 to 0.37 eV, or 14 to 27% of the species' change to the vacuum level. A line also depends on its structure: bonds 0.02 Å shorter moved one molecule's Hf 4f by 0.22 eV.", "substrate": {"about": "Its own lines are of a hole in a supercell of 64 atoms of the bulk crystal, at the slab's calculated lattice. The scales' crystals have lattices of their own, so even a pure metal's line can differ a little from the one that sets its scale.", "binding_energy_eV": {"Cu 2p3/2": {"r²SCAN": 932.8, "RPBE": 932.81, "PBEsol": 932.81}}, "clean_face's_work_function_eV": {"r²SCAN": 4.85, "RPBE": 4.61, "PBEsol": 4.92}, "work_function_with_the_species_in_r²SCAN_eV": 4.89}, "lines": [{"line": "Br 3d5/2", "atom": "Br1", "which_is": "Br, bonded to 3 Cu of the surface", "atoms_like_it_with_itself": 1, "bond_lengths_ang": {"surface Cu": [2.49, 2.5, 2.5]}, "height_over_the_clean_face's_outermost_heavy_atom_ang": 2.0, "binding_energy_eV": {"r²SCAN": 68.74, "RPBE": 68.85, "PBEsol": 68.81}, "shifts": [{"from": "free HBr's Br bonded to H", "eV": {"r²SCAN": -3.77, "RPBE": -3.9, "PBEsol": -3.63}, "initial-state_part_in_r²SCAN_eV": 0.24, "final-state_part_in_r²SCAN_eV": -4.01}], "in_r²SCAN": {"bader_charge_without_and_with_the_hole_e": [-0.45, 0.02], "species'_gain_of_bader_electrons_with_the_hole": 0.54, "correction_for_the_hole's_images_already_included_eV": -0.02}}, {"line": "Cu 2p3/2", "atom": "Cu2", "which_is": "surface Cu bonded to 9 Cu, and to Br of the species", "atoms_like_it_with_itself": 3, "bond_lengths_ang": {"Cu": "2.47 to 2.60", "species Br": [2.5]}, "height_over_the_clean_face's_outermost_heavy_atom_ang": 0.0, "binding_energy_eV": {"r²SCAN": 932.6, "RPBE": 932.61, "PBEsol": 932.61}, "shifts": [{"from": "the substrate's own line", "eV": {"r²SCAN": -0.2, "RPBE": -0.2, "PBEsol": -0.21}, "initial-state_part_in_r²SCAN_eV": -0.31, "final-state_part_in_r²SCAN_eV": 0.11}], "in_r²SCAN": {"bader_charge_without_and_with_the_hole_e": [0.1, 0.6], "correction_for_the_hole's_images_already_included_eV": 0.0}}], "agreement_of_the_functionals": {"shifts_whose_sign_they_agree_on": 2, "shifts_whose_sign_they_disagree_on": 0, "their_mean_span": "0.14 eV, or 7% of the shifts' mean size"}, "clean_face's_top_atoms'_binding_energies_in_r²SCAN_eV": ["Cu bonded to 9 Cu, 0.0 Å deep: 932.48", "Cu bonded to 12 Cu, 2.0 Å deep: 932.77"], "structure": {"about": "In Å, with z along the outward normal. The atoms with lines are numbered, and the rest of the species and the slab's nearest atoms follow.", "cell_ang": [[10.07, 0.0, 0.0], [-5.035, 8.721, 0.0], [0.0, 0.0, 19.0]], "atoms": ["Br1 0.00 0.00 0.00", "Cu2 -1.31 0.75 -1.99", "Cu -2.50 1.44 -4.05", "Cu 1.29 0.75 -1.99", "Cu -0.01 -1.50 -2.00", "Cu -2.54 2.92 -2.04", "Cu -3.80 0.73 -2.04", "Cu -1.25 -0.73 -4.05", "Cu 0.00 1.44 -4.05", "Cu -2.55 -1.47 -2.06", "Cu -0.01 2.94 -2.06", "Cu -1.26 3.62 -4.07", "Cu -3.77 -0.73 -4.07", "Cu 2.54 -1.47 -2.06"]}, "run_times": ["the ground state of a slab in VASP, in PBEsol and then RPBE and then r²SCAN (65 atoms): 1,417 s on 16 vCPUs (AMD EPYC).", "a core hole of a slab in VASP, in PBEsol and then RPBE and then r²SCAN, 2 runs (65 atoms): 1,247 to 1,547 s each on 16 vCPUs (AMD EPYC)."]}